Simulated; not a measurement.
{"material": "amorphous Ni₄₄P₂₅Pt₁₆Au₁₅", "nominal_atomic_percent": {"Au": 15.0, "Ni": 44.0, "P": 25.0, "Pt": 16.0}, "how_its_cells_were_made": "The learned potential PET-MAD-S 1.6 cooled 6 melts of about 100 atoms (starting temperature 1600 to 1800 K) at 18 to 20 K/ps, with its pressure corrected to DFT's, to 45% of their starting temperature, and then to 300 K in a few ps. VASP, in r²SCAN at one k-point, without spin, then relaxed each glass's atoms and volume at 0 K. So fast a quench leaves more disorder than a real glass has, and the composition may really crystallise or unmix.", "cell": "Number 3 of 6. One cell's values scatter about the glass's.", "atoms_in_the_cell": {"Au": 15, "Ni": 44, "P": 25, "Pt": 16}, "structure": {"method": "A learned potential's quench, relaxed in r²SCAN by VASP.", "cubic_cell_side_angstrom": 10.993, "positions_angstrom": {"Au": [[3.24, 8.91, 8.24], [2.4, 5.46, 3.94], [4.8, 6.68, 8.81], [5.69, 9.4, 2.53], [2.08, 8.92, 5.69], [6.92, 3.0, 1.17], [1.85, 6.4, 9.37], [3.51, 4.2, 8.52], [4.57, 10.06, 5.07], [0.75, 0.06, 6.92], [9.56, 0.54, 5.16], [2.75, 9.79, 2.65], [3.07, 4.55, 0.3], [4.54, 4.07, 2.53], [2.81, 6.33, 6.7]], "Ni": [[7.66, 2.22, 4.47], [10.23, 7.86, 10.42], [8.0, 5.34, 1.81], [10.12, 5.65, 3.69], [6.59, 8.06, 4.62], [7.72, 1.39, 6.91], [9.98, 10.38, 0.08], [7.33, 0.18, 9.12], [9.55, 7.35, 1.76], [6.62, 4.41, 4.06], [7.75, 10.65, 1.28], [3.79, 6.64, 1.7], [9.84, 9.22, 6.1], [6.02, 6.48, 2.75], [5.66, 2.27, 8.19], [1.75, 2.42, 7.93], [8.7, 1.48, 10.79], [0.6, 5.72, 0.83], [1.14, 9.22, 0.57], [5.34, 1.62, 5.7], [7.41, 5.78, 9.09], [2.07, 2.79, 3.54], [9.62, 10.4, 8.49], [6.66, 6.81, 6.79], [5.81, 4.67, 7.54], [0.34, 9.9, 3.94], [2.49, 0.59, 4.62], [10.64, 3.16, 4.19], [6.28, 9.41, 10.72], [4.84, 0.09, 9.45], [10.02, 3.95, 1.29], [7.08, 10.6, 5.34], [7.71, 7.33, 0.03], [0.06, 1.18, 9.44], [2.43, 10.76, 10.0], [1.47, 3.95, 5.92], [8.65, 3.88, 10.2], [8.68, 4.29, 5.54], [8.82, 7.05, 5.36], [0.49, 0.34, 1.86], [4.88, 2.53, 10.54], [10.13, 5.67, 8.97], [8.02, 3.61, 7.86], [4.47, 0.22, 0.98]], "P": [[0.53, 9.91, 9.56], [6.35, 0.79, 10.98], [7.48, 0.38, 3.28], [5.91, 0.2, 7.33], [7.69, 8.78, 6.33], [2.08, 7.29, 0.6], [0.52, 1.18, 3.84], [6.66, 3.29, 6.09], [3.25, 1.7, 9.35], [10.4, 9.38, 1.98], [0.4, 4.16, 7.87], [8.37, 9.27, 10.16], [8.97, 1.65, 8.67], [8.62, 5.7, 7.26], [5.61, 7.58, 0.77], [8.68, 3.91, 3.33], [2.89, 2.35, 5.83], [9.39, 5.83, 0.08], [0.71, 4.41, 2.68], [10.98, 7.75, 4.9], [5.5, 6.18, 5.03], [6.49, 3.86, 9.55], [10.78, 1.94, 0.52], [3.28, 1.21, 2.54], [8.09, 6.93, 3.31]], "Pt": [[0.61, 3.69, 10.11], [3.74, 8.79, 0.01], [10.25, 2.51, 6.86], [2.26, 1.86, 0.57], [3.5, 0.57, 7.21], [8.59, 9.27, 3.46], [0.99, 7.57, 2.75], [6.05, 9.05, 8.08], [4.38, 4.13, 5.44], [10.92, 6.0, 6.42], [0.44, 8.29, 8.02], [5.47, 1.54, 3.14], [8.68, 7.93, 8.27], [3.97, 7.58, 4.13], [5.76, 5.36, 0.23], [9.16, 1.77, 2.33]]}}, "density": {"method": "The volume that VASP's r²SCAN gave after the learned potential's quench.", "known_error": "Against 31 measured amorphous metals it was 3% high on average, and its root-mean-square error in a change was 9%.", "g_per_cm3": 11.8}, "resistivity": {"method": "Calculated by the Kubo–Greenwood formula, in r²SCAN without spin, by our plane-wave PAW DFT code, at 500 eV on a shifted 3×3×3 mesh. The formula's delta function is broadened to a half-width of 0.1 eV at 1/e of its height. The conductivity is averaged over the axes. The structure is VASP's relaxed one, with no thermal motion, so the temperature enters only by the Fermi function. Spin–orbit coupling, localisation beyond the cell, and a real sample's impurities, voids and surfaces are left out.", "known_error": "It narrowly missed our bar on 93 measured amorphous metals with under 40% of Mn, Fe and Co. It was about 10% low on average, and the root-mean-square error of the logarithm was 26% (32% among films), against 53% for one constant. By a split made afterwards, the 71 that are based on transition metals give 21% against 28%, with 83% of clearly different pairs in the right order, where our bar is 85%. All ten that measure over 300 µΩ cm came out at 0.4 to 0.7 of that. Only one of the 93 held nitrogen, and none was a boride or phosphide of an early transition metal.", "at_300_k_microohm_cm": 179.0, "at_other_broadenings_microohm_cm": {"0.05 eV": 192.0, "0.2 eV": 168.0, "0.4 eV": 162.0}, "notes_on_the_results": {"cautions": ["Among the checked alloys that were calculated at 100 to 200 µΩ cm, one constant did as well as this method (22%), so a small difference from another such alloy may not be real."]}}, "density_of_states": {"method": "Our sums over the same levels, in r²SCAN without spin, by our plane-wave PAW DFT code, each broadened by exp(−x²/s²) with s = 0.15 eV, and counting both spins.", "known_error": "It wasn't checked against measurements. A measured Sommerfeld coefficient is larger than the bare one, by the electrons' coupling to vibrations and spins.", "at_the_fermi_level_per_ev_and_atom": 0.44}, "run_times": ["r²SCAN ground state and Kubo–Greenwood sums in our DFT code (100 atoms): 272 s on 16 vCPUs (AMD EPYC)."]}